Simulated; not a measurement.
{"title": "On amorphous Al₂O₃ with 7.2 F per nm², SiCl₃(CH₃) hands one Cl to one Al atom, and leaves with one of the surface's halogen atoms", "sort": "barrier of a ligand exchange", "process": "A model of a step in thermal atomic layer etching. Materials and reagents are varied systematically, so this pair needn't be a known or workable etch.", "equation": "F* + SiCl₃(CH₃) → Cl* + SiFCl₂(CH₃)", "notation": "A star marks what is bound to the surface. Each gas is the one written molecule, though some would condense or form dimers, as those of Al and Ga do strongly.", "surface": "amorphous Al₂O₃ with 7.2 F per nm². The reacting atom is one of the top Al atoms, chosen for its bonds to F. It starts with 2 O and 2 F as neighbours, of which 1 F is terminal. Only paths that hand the ligand to that atom were searched.", "series": [{"series": "On fluorides and fluorinated surfaces, SiCl₃(CH₃) hands one Cl to a metal atom, and leaves with one of the surface's halogen atoms", "what_changes": "the surface", "here": "amorphous Al₂O₃ with 7.2 F per nm²"}, {"series": "On surfaces of Al₂O₃ that end in a halide, SiCl₃(CH₃) hands one Cl to a metal atom, and leaves with one of the surface's halogen atoms", "what_changes": "the face or the site", "here": "amorphous Al₂O₃ with 7.2 F per nm²"}, {"series": "On amorphous Al₂O₃ with 7.2 F per nm², a reagent hands one Cl to one Al atom, and leaves with one of the surface's halogen atoms", "what_changes": "the reagent", "here": "SiCl₃(CH₃)"}, {"series": "On amorphous Al₂O₃ with 7.2 F per nm², a compound of Si hands one Cl to one Al atom, and leaves with one of the surface's halogen atoms", "what_changes": "the ligands that stay", "here": "SiCl₃(CH₃)"}], "method": {"slab": "The slab was cut from a glass that the learned potential PET-MAD-S 1.6 quenched from the melt, and that r²SCAN+rVV10 relaxed to zero stress. Its lower part is held, and carries three split water molecules. That potential placed the water, and annealed the slab, and r²SCAN+rVV10 then chose among several forms. The top's F atoms took the places of the hydroxyls from four split water molecules. A search with that potential then led to a lower form of its top, which DFT confirmed and relaxed. For this record DFT relaxed all but the 52 held atoms of the slab's 103 (Al₃₆H₆O₅₃F₈), in a periodic cell of 10.36 by 10.70 Å at 90° (1.11 nm²) that is 27.5 Å high.", "dft": "Plane-wave PAW DFT, with a cutoff of 570 eV (around which the plane waves fade out), the Γ point alone, Gaussian smearing of 0.02 eV and a dipole correction. Each gas is one molecule in a box, at the same cutoff. Structures were converged on r²SCAN+rVV10's own forces, to 0.03 eV/Å unless a doubt says otherwise, by our optimiser, in which a learned potential only chooses the next point. Each energy is then a single point with a search for lower electronic states, magnetic ones included. The values in HSE06-D3(BJ), rev-vdW-DF2, RPBE and ωB97M-V are such single points on r²SCAN+rVV10's structures, and not those methods' own minima or saddles. RPBE has no dispersion term, so can put a state that dispersion binds, as it does a large adsorbed molecule, far too high.", "search": "Paths were searched with the potential PET-MAD (PET-MAD-S 1.6, learned from r²SCAN without spin), with D3(BJ) added. From 39 choices of reacting atoms it relaxed 224 poses with the bonds half made, tried to climb from 32 of them to saddles, and drove the bonds from 20 other starts, and found 21 paths, repeats included. The choices were of these sorts: Si goes to a terminal F of the same Al atom; Si goes to a terminal F that isn't bonded to that Al atom; Si goes to a bridging F of the same Al atom; Si goes to a bridging F that isn't bonded to that Al atom. 4 of the lowest paths were then tried in DFT. The record gives one that runs downhill from the gas if there is one, and otherwise the lowest, preferring those without side reactions. Each saddle has a negative curvature in DFT, and was followed down on both sides. A lower path, or another reaction altogether, may exist. Any barrier between the gas and the path's start wasn't searched for in DFT. Where a path's products lie above its saddle, it was ranked mostly by their energy in the potential. The potential also searched for deeper bound states, from about 30 starts in which the ligand had already passed.", "zero_point_terms": "They are harmonic, from the vibrations of 13 atoms at and around the reacting bonds, with all the others held.", "warnings": "The optimiser's points go through the program's interface for dynamics, which can warn of a trajectory's energy whenever the search jumps to an unrelated structure. A real change of electronic state at a given structure shows against its single point, and is then listed as a doubt."}, "known_errors": ["This sort missed our check against the temperatures at which chlorosilanes begin to exchange Cl for F on fluoride powders, which tests only an order. Over 14 cases, the path's highest point over the free reagent in r²SCAN+rVV10 put 16 of 22 like pairs (73%) in the measured order, where the mark was 75% and chance gives 50%. No other reagent or sort of surface was tested. Si(CH₃)₄, which doesn't react, lay above SiCl₄ on 5 of the 5 fluorides that have both values, where the mark was 5 of 6. No single step's measured barrier was found.", "A search with twice the effort and another seed led DFT to a highest saddle or a product over 0.1 eV lower in 8 of 28 repeated cases (by up to 1.19 eV), and to another sort of outcome in 3. On bare oxides alone, it found a lower one in 4 of 7. A finer k-mesh changed 14 cases' energies by 0.003 eV on average (0.4% of their mean size), and by at most 0.01.", "Molecules and crystals passed our check of the changes between like cases, against measured or tabulated enthalpies, which include the vibrations that these energies lack. r²SCAN+rVV10's mean errors, with their shares of the enthalpies' mean size, were 0.17 eV (5%) for 19 sublimations of halides, 0.10 eV (9%) for 13 gaseous dimers and adducts, 0.31 eV (33%) for 9 gas reactions that each exchange two to four F for Cl (half of it from InF₃ alone) and 0.33 eV (35%) for 4 reactions that form gaseous acetylacetonates. In the first two groups its values mostly lie above the enthalpies. On r²SCAN+rVV10's structures the four shares were 4, 8, 50 and 52% in HSE06-D3(BJ); 11, 10, 39 and 46% in rev-vdW-DF2; 43, 42, 41 and 53% in RPBE; 4, 5, 35 and 24% in ωB97M-V.", "Energies are electronic ones, extrapolated to no smearing, with no zero-point, thermal or entropy terms and no spin–orbit coupling. They hold for this slab and coverage, and the slab's size wasn't varied for this case."], "doubts": ["This is one patch of 1.1 nm² of one glass, whose sites differ from each other and from other patches'.", "Some of these results are doubtful; see the notes after them."], "reacting_bonds": {"site_and_mechanism": "Si goes to a terminal F of the same Al atom", "bonds_to_form": ["Cl105–Al84", "Si104–F101"], "bonds_to_break": ["Si104–Cl105"], "bonds_free_to_break_or_stay": ["F101–Al84"]}, "outcome": "One saddle was found on the path. Off this path, a larger rise is the leaving molecule's desorption (with any later settling of the surface), after the exchange, from the most strongly bound state that a separate search found.", "values": [{"quantity": "barrier", "definition": "The energy of the saddle less that of the adsorbed complex. The path itself starts 0.23 eV above the latter, and no barrier between those two was calculated.", "eV": {"r²SCAN+rVV10": 0.68, "HSE06-D3(BJ)": 0.75, "rev-vdW-DF2": 0.68, "RPBE": 0.7, "ωB97M-V": 0.72}, "agreement": "The slab's 4 methods with dispersion span 0.07 eV, or 10% of r²SCAN+rVV10's value.", "zero_point_term_to_add_eV": {"r²SCAN+rVV10": 0.0}}, {"quantity": "saddle's energy from the gas", "definition": "The energy of the saddle less that of the reactants apart. It's negative where the saddle lies below the gas's level.", "eV": {"r²SCAN+rVV10": -0.02, "HSE06-D3(BJ)": -0.07, "rev-vdW-DF2": 0.07, "RPBE": 0.81, "ωB97M-V": -0.01}, "agreement": "The slab's 4 methods with dispersion disagree on the sign, and span 0.14 eV.", "zero_point_term_to_add_eV": {"r²SCAN+rVV10": 0.02}}, {"quantity": "reverse barrier", "definition": "The energy of the saddle less that of the path's end.", "eV": {"r²SCAN+rVV10": 0.75, "HSE06-D3(BJ)": 0.78, "rev-vdW-DF2": 0.69, "RPBE": 0.74, "ωB97M-V": 0.78}, "agreement": "The slab's 4 methods with dispersion span 0.09 eV, or 12% of r²SCAN+rVV10's value.", "zero_point_term_to_add_eV": {"r²SCAN+rVV10": -0.01}}, {"quantity": "largest rise", "definition": "Each method's own largest rise from one state to a later one, between the reactants and the products, among the path's states that it calculated. In r²SCAN+rVV10 it's from the adsorbed complex to the saddle.", "eV": {"r²SCAN+rVV10": 0.68, "HSE06-D3(BJ)": 0.75, "rev-vdW-DF2": 0.68, "RPBE": 0.81, "ωB97M-V": 0.72}, "agreement": "The slab's 4 methods with dispersion span 0.07 eV, or 10% of r²SCAN+rVV10's value.", "zero_point_term_to_add_eV": {"r²SCAN+rVV10": 0.0}}, {"quantity": "adsorption energy", "definition": "The energy of the adsorbed complex less that of the reactants apart. It's negative where the gas binds, before it reacts. Only places near the reacting sites were searched.", "eV": {"r²SCAN+rVV10": -0.7, "HSE06-D3(BJ)": -0.81, "rev-vdW-DF2": -0.6, "RPBE": 0.11, "ωB97M-V": -0.73}, "agreement": "The slab's 4 methods with dispersion agree on the sign, and span 0.21 eV, or 30% of r²SCAN+rVV10's value. RPBE, without dispersion, has the opposite sign to r²SCAN+rVV10.", "zero_point_term_to_add_eV": {"r²SCAN+rVV10": 0.02}}, {"quantity": "reaction energy", "definition": "The energy of the products apart less that of the reactants apart. It's negative where the step releases energy. The surface after was relaxed from this path's end, and may not be in its lowest form.", "eV": {"r²SCAN+rVV10": -0.29, "HSE06-D3(BJ)": -0.29, "rev-vdW-DF2": -0.22, "RPBE": -0.16, "ωB97M-V": -0.3}, "agreement": "The slab's 4 methods with dispersion agree on the sign, and span 0.08 eV, or 28% of r²SCAN+rVV10's value. RPBE, without dispersion, has the same sign as r²SCAN+rVV10.", "zero_point_term_to_add_eV": {"r²SCAN+rVV10": 0.0}}, {"quantity": "reaction energy before anything leaves", "definition": "The energy of the path's end less that of the reactants apart.", "eV": {"r²SCAN+rVV10": -0.77, "HSE06-D3(BJ)": -0.85, "rev-vdW-DF2": -0.62, "RPBE": 0.07, "ωB97M-V": -0.8}, "agreement": "The slab's 4 methods with dispersion agree on the sign, and span 0.23 eV, or 30% of r²SCAN+rVV10's value. RPBE, without dispersion, has the opposite sign to r²SCAN+rVV10.", "zero_point_term_to_add_eV": {"r²SCAN+rVV10": 0.03}}, {"quantity": "desorption energy of what leaves", "definition": "The energy of the products apart less that of the path's end. It includes the surface's relaxation afterwards, and no barrier to it was searched for.", "eV": {"r²SCAN+rVV10": 0.49, "HSE06-D3(BJ)": 0.55, "rev-vdW-DF2": 0.4, "RPBE": -0.23, "ωB97M-V": 0.5}, "agreement": "The slab's 4 methods with dispersion agree on the sign, and span 0.15 eV, or 31% of r²SCAN+rVV10's value. RPBE, without dispersion, has the opposite sign to r²SCAN+rVV10.", "zero_point_term_to_add_eV": {"r²SCAN+rVV10": -0.02}}, {"quantity": "energy of the deepest bound state that a separate search found", "definition": "From the reactants apart. The potential proposed it, and DFT relaxed it. The way into it wasn't calculated. In it the exchange is done, and the molecule that is to leave is still adsorbed. It has the bonds Al84–Cl105 2.10, Al89–F101 1.98, F101–Si104 1.65, Si104–Cl106 2.01, Si104–Cl107 2.02 and Si104–C108 1.82 Å.", "eV": {"r²SCAN+rVV10": -1.17, "HSE06-D3(BJ)": -1.21, "rev-vdW-DF2": -0.96, "RPBE": -0.24, "ωB97M-V": -1.2}, "agreement": "The slab's 4 methods with dispersion agree on the sign, and span 0.25 eV, or 21% of r²SCAN+rVV10's value. RPBE, without dispersion, has the same sign as r²SCAN+rVV10."}, {"quantity": "rise from that state", "definition": "The energy of the leaving gas and the surface after the step, less that state's. It is the leaving molecule's desorption (with any later settling of the surface), after the exchange, from the most strongly bound state that a separate search found. It matters only if the molecule reaches that state. The other values count from the path's own states.", "eV": {"r²SCAN+rVV10": 0.89, "HSE06-D3(BJ)": 0.92, "rev-vdW-DF2": 0.74, "RPBE": 0.09, "ωB97M-V": 0.9}, "agreement": "The slab's 4 methods with dispersion span 0.18 eV, or 20% of r²SCAN+rVV10's value."}], "rate_constants": {"about": "log₁₀ of rates in s⁻¹ over one saddle at one site, by harmonic transition-state theory. Each takes its method's energies, and r²SCAN+rVV10's quantum vibrations of the atoms that the zero-point terms cover, with those under 50 cm⁻¹ raised to that. The spread is that of the methods with dispersion. It isn't the whole error, since tunnelling, other paths, anharmonic motion and the other atoms' entropy are left out. None is given where a barrier is too low for the theory, or from a molecule that the method binds by under 3kT. They haven't been checked against measurements, and aren't rates of growth or etching.", "tables": [{"of": "From the gas over the saddle. It's for a free site and an ideal gas at 1 Torr, and holds while adsorbed molecules mostly desorb again. None is given where they would mostly fill the site.", "rates": [{"celsius": 150, "log10_per_second": {"r²SCAN+rVV10": -0.5, "HSE06-D3(BJ)": 0.1, "rev-vdW-DF2": -1.6, "RPBE": -10.4, "ωB97M-V": -0.6}, "spread_in_decades": 1.7}, {"celsius": 250, "log10_per_second": {"r²SCAN+rVV10": -0.3, "HSE06-D3(BJ)": 0.1, "rev-vdW-DF2": -1.3, "RPBE": -8.4, "ωB97M-V": -0.4}, "spread_in_decades": 1.4}, {"celsius": 350, "log10_per_second": {"r²SCAN+rVV10": -0.2, "HSE06-D3(BJ)": 0.1, "rev-vdW-DF2": -1.0, "RPBE": -7.0, "ωB97M-V": -0.3}, "spread_in_decades": 1.1}]}, {"of": "From the adsorbed complex over the saddle. The molecule can desorb instead, so this doesn't rank gases by how readily they react.", "rates": [{"celsius": 150, "log10_per_second": {"r²SCAN+rVV10": 3.6, "HSE06-D3(BJ)": 2.8, "rev-vdW-DF2": 3.6, "RPBE": null, "ωB97M-V": 3.1}, "spread_in_decades": 0.8}, {"celsius": 250, "log10_per_second": {"r²SCAN+rVV10": 5.1, "HSE06-D3(BJ)": 4.4, "rev-vdW-DF2": 5.1, "RPBE": null, "ωB97M-V": 4.7}, "spread_in_decades": 0.7}, {"celsius": 350, "log10_per_second": {"r²SCAN+rVV10": 6.2, "HSE06-D3(BJ)": 5.6, "rev-vdW-DF2": 6.2, "RPBE": null, "ωB97M-V": 5.8}, "spread_in_decades": 0.6}]}, {"of": "Backwards from the path's end over the saddle. The molecule can desorb instead, so this doesn't rank gases by how readily they react.", "rates": [{"celsius": 150, "log10_per_second": {"r²SCAN+rVV10": 2.7, "HSE06-D3(BJ)": 2.4, "rev-vdW-DF2": 3.5, "RPBE": null, "ωB97M-V": 2.4}, "spread_in_decades": 1.1}, {"celsius": 250, "log10_per_second": {"r²SCAN+rVV10": 4.4, "HSE06-D3(BJ)": 4.2, "rev-vdW-DF2": 5.0, "RPBE": null, "ωB97M-V": 4.1}, "spread_in_decades": 0.9}, {"celsius": 350, "log10_per_second": {"r²SCAN+rVV10": 5.6, "HSE06-D3(BJ)": 5.3, "rev-vdW-DF2": 6.1, "RPBE": null, "ωB97M-V": 5.3}, "spread_in_decades": 0.8}]}]}, "states": {"about": "All of these are r²SCAN+rVV10's, unless a key names another method. An atom's number is its place in the cell, and a bonded neighbour is any atom within about 1.3 times the sum of the covalent radii, which at a saddle can be a mere contact. Energies count from the surface before the step, with any arriving gas far away. An imaginary wavenumber is from DFT's curvature along a direction that the optimiser's model gave, so its size is a lower limit. Stiff vibrations are the harmonic ones above 1300 cm⁻¹, of the atoms around the reacting bonds alone. A slab's gap and edges are those of the whole thin slab at its k-points, surface states and underside included, so they aren't the material's own. Where a molecule has no bound empty level, its LUMO is a state of its box. The dipole is the whole cell's, and is positive where its positive end is on top.", "in_order": [{"state": "the surface before the step", "is": "a minimum", "lengths_Å": {"F101–Al84": 1.64}, "bonded_neighbours_Å": {"Al84": "F101 1.64, F100 1.75, O86 1.78, O87 1.80", "F101": "Al84 1.64"}, "bader_charges_e": {"Al84": 2.6, "F101": -0.87}, "gap_eV": {"r²SCAN+rVV10": 4.63, "HSE06-D3(BJ)": 5.66}, "band_edges_from_the_vacuum_eV": {"r²SCAN+rVV10": {"highest_filled": -8.27, "lowest_empty": -3.63}, "HSE06-D3(BJ)": {"highest_filled": -9.13, "lowest_empty": -3.47}}, "dipole_e_Å": -1.2}, {"state": "the arriving gas", "is": "a molecule of SiCH₃Cl₃", "lengths_Å": {"Si104–Cl105": 2.04}, "stiff_vibrations_per_cm": [1443, 1444, 3043, 3127, 3128], "bonded_neighbours_Å": {"Si104": "C108 1.84, Cl106 2.04, Cl105 2.04, Cl107 2.04", "Cl105": "Si104 2.04"}, "bader_charges_e": {"Si104": 2.99, "Cl105": -0.78}, "homo_lumo_gap_eV": {"r²SCAN+rVV10": 7.48, "HSE06-D3(BJ)": 8.03}}, {"state": "the adsorbed complex", "is": "a minimum off the path, the lowest that was found with the gas whole, which may lie at another site", "energy_eV": -0.7, "lengths_Å": {"Si104–Cl105": 2.03, "Cl106–Al89": 2.67, "Cl106–F71": 2.9}, "stiff_vibrations_per_cm": [1427, 1430, 3040, 3125, 3138], "bonded_neighbours_Å": {"F71": "Al88 1.79, Al89 1.83", "Al89": "O90 1.81, O81 1.85, O78 1.86, O56 1.96, F71 1.83, Cl106 2.67", "Si104": "C108 1.82, Cl105 2.03, Cl107 2.03, Cl106 2.09", "Cl105": "Si104 2.03", "Cl106": "Si104 2.09, Al89 2.67"}, "bader_charges_e": {"F71": -0.9, "Al89": 2.6, "Si104": 2.98, "Cl105": -0.76, "Cl106": -0.78, "sum over the atoms from the gas": 0.03}, "gap_eV": {"r²SCAN+rVV10": 4.64, "HSE06-D3(BJ)": 5.67}, "dipole_e_Å": -0.9, "other_bonds_since_the_reactants": "Al89–Cl106 formed"}, {"state": "the path's start", "is": "a minimum", "energy_eV": -0.47, "lengths_Å": {"Cl105–Al84": 3.3, "Si104–F101": 3.25, "Si104–Cl105": 2.05, "F101–Al84": 1.65}}, {"state": "the saddle", "is": "a saddle", "energy_eV": -0.02, "lengths_Å": {"Cl105–Al84": 2.34, "Si104–F101": 2.04, "Si104–Cl105": 2.21, "F101–Al84": 1.78}, "angles_deg": {"Si104–Cl105–Al84": 91, "F101–Al84–Cl105": 77, "Cl105–Si104–F101": 76, "Al84–F101–Si104": 116}, "imaginary_wavenumber_per_cm": 30, "stiff_vibrations_per_cm": [1441, 1447, 3038, 3122, 3154], "bonded_neighbours_Å": {"Al84": "F101 1.78, F100 1.78, O87 1.81, O86 1.82, Cl105 2.34", "F101": "Al84 1.78, Si104 2.04", "Si104": "C108 1.84, F101 2.04, Cl107 2.07, Cl106 2.08, Cl105 2.21", "Cl105": "Si104 2.21, Al84 2.34"}, "bader_charges_e": {"Al84": 2.6, "F101": -0.89, "Si104": 2.97, "Cl105": -0.78}, "gap_eV": {"r²SCAN+rVV10": 4.63, "HSE06-D3(BJ)": 5.52}, "dipole_e_Å": -1.1, "other_bonds_since_the_reactants": "Al75–F100 formed, and Al63–F100 parted"}, {"state": "the path's end", "is": "a minimum", "energy_eV": -0.77, "lengths_Å": {"Cl105–Al84": 2.12, "Si104–F101": 1.59, "Si104–Cl105": 3.49, "F101–Al84": 2.61}, "stiff_vibrations_per_cm": [1437, 1445, 3043, 3132, 3135], "bonded_neighbours_Å": {"Al84": "F100 1.67, O86 1.79, O87 1.82, Cl105 2.12", "F101": "Si104 1.59", "Si104": "F101 1.59, C108 1.82, Cl106 2.01, Cl107 2.08", "Cl105": "Al84 2.12"}, "bader_charges_e": {"Al84": 2.57, "F101": -0.89, "Si104": 3.09, "Cl105": -0.83}, "gap_eV": {"r²SCAN+rVV10": 4.64, "HSE06-D3(BJ)": 5.53}, "dipole_e_Å": -0.71, "other_bonds_since_the_reactants": "Al89–Cl107 formed, and Al63–F100 parted"}, {"state": "the surface after the step", "is": "a minimum", "lengths_Å": {"Cl105–Al84": 2.08}, "bonded_neighbours_Å": {"Al84": "F100 1.75, O86 1.78, O87 1.80, Cl105 2.08", "Cl105": "Al84 2.08"}, "bader_charges_e": {"Al84": 2.56, "Cl105": -0.82}, "gap_eV": {"r²SCAN+rVV10": 4.64, "HSE06-D3(BJ)": 5.67}, "band_edges_from_the_vacuum_eV": {"r²SCAN+rVV10": {"highest_filled": -8.23, "lowest_empty": -3.59}, "HSE06-D3(BJ)": {"highest_filled": -9.09, "lowest_empty": -3.42}}, "dipole_e_Å": -1.18}, {"state": "the leaving gas", "is": "a molecule of SiCH₃Cl₂F", "lengths_Å": {"Si104–F101": 1.58}, "stiff_vibrations_per_cm": [1443, 1446, 3039, 3123, 3130], "bonded_neighbours_Å": {"F101": "Si104 1.58", "Si104": "F101 1.58, C108 1.83, Cl107 2.03, Cl106 2.03"}, "bader_charges_e": {"F101": -0.87, "Si104": 3.1}, "homo_lumo_gap_eV": {"r²SCAN+rVV10": 7.93, "HSE06-D3(BJ)": 8.3}}]}, "structures": {"about": "Positions in Å of the reacting groups and the atoms that hold them, with the vacuum along +z. The minima and saddles are r²SCAN+rVV10's. The slab is periodic in its plane, so two bonded atoms may be printed a cell apart.", "the path's start": "Al84 7.92 0.14 15.73; O86 7.71 1.90 15.76; O87 6.61 -0.64 14.77; Al89 7.79 -4.91 15.09; F100 9.46 0.30 14.90; F101 8.28 -0.70 17.10; Si104 5.72 -1.26 19.02; Cl105 5.36 0.35 17.80; Cl106 4.02 -1.52 20.13; Cl107 5.96 -2.94 17.89; C108 7.17 -0.96 20.10; H109 8.06 -0.82 19.48; H110 7.00 -0.07 20.71; H111 7.32 -1.82 20.76", "the saddle": "Al84 7.71 0.05 15.99; O86 7.53 1.83 15.70; O87 6.54 -0.64 14.80; Al89 7.80 -4.94 15.13; F100 9.44 0.45 15.85; F101 8.12 -1.54 16.66; Si104 7.66 -1.81 18.63; Cl105 6.72 0.11 18.10; Cl106 6.88 -1.76 20.56; Cl107 6.75 -3.55 17.98; C108 9.49 -1.79 18.88; H109 9.99 -2.36 18.10; H110 9.84 -0.75 18.83; H111 9.73 -2.18 19.86", "the path's end": "Al84 7.40 0.18 16.20; O86 7.65 1.88 15.67; O87 6.50 -0.65 14.85; Al89 7.80 -4.93 15.20; F100 9.03 -0.22 16.26; F101 7.41 -2.27 17.10; Si104 6.82 -3.07 18.34; Cl105 6.25 0.35 17.97; Cl106 4.81 -3.03 18.34; Cl107 7.36 -5.03 17.86; C108 7.60 -2.55 19.90; H109 8.69 -2.62 19.82; H110 7.33 -1.52 20.11; H111 7.28 -3.19 20.73", "the deeper bound state": "Al84 7.86 0.11 15.80; O86 7.67 1.88 15.74; O87 6.59 -0.64 14.77; Al89 7.71 5.80 15.25; F100 9.49 0.25 15.22; F101 7.25 6.02 17.16; Si104 7.73 5.52 18.65; Cl105 7.90 -0.86 17.66; Cl106 6.71 6.70 19.92; Cl107 7.07 3.61 18.76; C108 9.54 5.70 18.76; H109 9.82 6.73 18.57; H110 9.88 5.42 19.76; H111 10.03 5.04 18.04"}, "notes_on_the_results": {"doubts": ["In the adsorbed complex, from which the barrier counts, the gas is bonded to Al89 and not to the reacting site. It binds there by 0.70 eV in r²SCAN+rVV10, so much of that value may be its release, and not the reaction's own barrier."]}, "run_times": ["search for a molecule's low forms with the learned potential OrbMol-v2, 2 runs (8 atoms): 15 to 17 s each on 8 vCPUs (AMD EPYC, Intel Xeon).", "search for the step's paths with the learned potential PET-MAD and D3(BJ) (111 atoms): 4,628 s on 16 vCPUs (AMD EPYC).", "r²SCAN+rVV10 relaxation, with the learned potential PET-MAD choosing the steps, 13 runs (103 to 111 atoms): 36 to 285 s each on 16 vCPUs (AMD EPYC, Intel Xeon).", "r²SCAN+rVV10 single point, with a search for lower electronic states, 16 runs (103 to 111 atoms): 38 to 77 s each on 16 vCPUs (AMD EPYC, AMD EPYC 9755, Intel Xeon, Intel Xeon 6975P-C).", "r²SCAN+rVV10 relaxation of a molecule in the DFT code, with the learned potential PET-MAD choosing the steps, 3 runs (8 atoms): 45 to 83 s each on 8 vCPUs (AMD EPYC, Intel Xeon).", "r²SCAN+rVV10 single point of a molecule in the DFT code, with a search for lower electronic states, 5 runs (8 atoms): 56 to 80 s each on 8 vCPUs (AMD EPYC, Intel Xeon).", "r²SCAN+rVV10 search for saddles and their ends in the DFT code, with the learned potential PET-MAD choosing the steps (111 atoms): 1,361 s on 16 vCPUs (Intel Xeon).", "rev-vdW-DF2 single point of a molecule in the DFT code, with a search for lower electronic states, 4 runs (8 atoms): 39 to 59 s each on 8 vCPUs (AMD EPYC, Intel Xeon).", "RPBE single point of a molecule in the DFT code, with a search for lower electronic states, 4 runs (8 atoms): 21 to 33 s each on 8 vCPUs (AMD EPYC, Intel Xeon).", "HSE06-D3(BJ) single point of a molecule in the DFT code, with a search for lower electronic states, 4 runs (8 atoms): 44 to 61 s each on 8 vCPUs (AMD EPYC, Intel Xeon).", "ωB97M-V single point of a molecule in the DFT code, with a search for lower electronic states, 2 runs (8 atoms): 223 to 229 s each on 8 vCPUs (AMD EPYC).", "rev-vdW-DF2 single point, with a search for lower electronic states, 4 runs (103 to 111 atoms): 37 to 57 s each on 16 vCPUs (AMD EPYC).", "RPBE single point, with a search for lower electronic states, 4 runs (103 to 111 atoms): 21 to 41 s each on 16 vCPUs (AMD EPYC, Intel Xeon).", "HSE06-D3(BJ) single point, with a search for lower electronic states, 3 runs (103 atoms): 11 to 14 s each on one H200.", "ωB97M-V single point, with a search for lower electronic states, 3 runs (103 atoms): 21 to 22 s each on one H200.", "rev-vdW-DF2 single points on 4 structures in the DFT code, with a search for lower electronic states (111 atoms): 244 s on 16 vCPUs (Intel Xeon).", "RPBE single points on 4 structures in the DFT code, with a search for lower electronic states (111 atoms): 101 s on 16 vCPUs (AMD EPYC).", "HSE06-D3(BJ) single points on 4 structures in the DFT code, with a search for lower electronic states (111 atoms): 51 s on one H100.", "ωB97M-V single points on 4 structures in the DFT code, with a search for lower electronic states (111 atoms): 93 s on one H100.", "r²SCAN+rVV10 force constants by finite differences in the DFT code, 5 runs (103 to 111 atoms): 274 to 1,411 s each on 16 vCPUs (AMD EPYC, Intel Xeon).", "r²SCAN+rVV10 force constants by finite differences in the DFT code, 2 runs (8 atoms): 338 to 445 s each on 8 vCPUs (AMD EPYC, Intel Xeon).", "search for bound states with the learned potential PET-MAD and D3(BJ) (111 atoms): 278 s on 16 vCPUs (Intel Xeon).", "HSE06-D3(BJ) single point, with a search for lower electronic states (111 atoms): 16 s on one H100.", "ωB97M-V single point, with a search for lower electronic states (111 atoms): 25 s on one H100.", "search for low forms with the learned potential PET-MAD and D3(BJ) (103 atoms): 1,075 s on 16 vCPUs (AMD EPYC).", "r²SCAN+rVV10 relaxation of a molecule in the DFT code, with the learned potential OrbMol-v2 choosing the steps, 2 runs (8 atoms): 35 to 36 s each on 16 vCPUs (AMD EPYC).", "a run of the DFT code that needed more memory, 2 runs (8 atoms): 96 to 100 s each on 8 vCPUs (AMD EPYC).", "ωB97M-V single point of a molecule in the DFT code, with a search for lower electronic states, 2 runs (8 atoms): 15 to 22 s each on one H200."]}